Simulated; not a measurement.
{"formula": "Sr2SnS3F2", "space_group": "Pnma", "property": "relaxed structure and ground state", "method": {"name": "LAK", "program": "VASP 6.6.1", "in_general": "The crystal is relaxed with density functional theory in VASP, a plane-wave PAW code, using LAK, a meta-GGA functional, with spin. DFT starts from a learned potential's guess (PET-MAD or PET-OMat) where that lies near the starting structure, and from the starting structure too where the guess goes far. A few collinear magnetic orders are tried wherever a moment survives, and the relaxation keeps the starting symmetry unless such an order lowers it. All this is at 0 K, for perfectly ordered crystals, without zero-point energy, spin–orbit coupling, a Hubbard U or long-range dispersion forces. VASP gives the energies, forces and stresses, and our own optimiser moves the atoms and the cell, with the stress corrected for the finite cutoff."}, "caution": "Some of these results are doubtful; see the notes after them.", "structure": {"cell": {"a": 6.018, "b": 19.005, "c": 6.024}, "sites": [["Sr", "8d", 0.2475, 0.0728, -0.0017], ["Sn", "4c", 0.3414, 0.25, 0.571], ["S", "4c", 0.2479, 0.25, -0.0276], ["S", "8d", 0.2561, 0.6325, -0.0142], ["F", "8d", 0.0007, 0.5, 0.2522]], "relaxed_in": "LAK", "starting_structure": "a measured one from the Crystallography Open Database", "before_relaxation": {"space_group": "Pnma", "cell": {"a": 5.936, "b": 18.842, "c": 5.949}, "sites": [["Sr", "8d", 0.247, 0.0736, 0.002], ["Sn", "4c", 0.335, 0.25, 0.553], ["S", "4c", 0.245, 0.25, 0.001], ["S", "8d", 0.246, 0.6338, 0.006], ["F", "8d", 0.027, 0.503, 0.232]]}}, "values": {"volume_Å3_per_atom": 21.53, "density_g_per_cm3": 4.13, "formation_energy_eV_per_atom": -2.466, "band_gap_eV": 2.76, "least_direct_gap_eV": 2.76, "magnetic_order": "none"}, "measured": ["Measured at an unlisted temperature: a = 5.936 Å, b = 18.842 Å and c = 5.949 Å (Inorganic Chemistry 45, 917, 2006; COD 4343867). The relaxed volume is 3.5% larger. In the measured cell, the relaxed fractional coordinates put every atom within 0.21 Å of its measured place."], "notes_on_the_results": {"notes": ["Relaxed Sr₂SnS₃F₂: space group Pnma, 32 atoms in the primitive cell, 21.53 Å³ per atom, 4.13 g/cm³", "Neighbours: Sr has 4 F (2 at 2.53, 1 at 2.54 and 1 at 2.55 Å) and 5 S at 3.15 to 3.37 Å [1 more S at 3.90 Å]. Sn has 4 S (2 at 2.37, 1 at 2.46 and 1 at 2.48 Å) [SnS₄, with angles of 99, 103, 109 and 142°]. S1 has 2 Sn at 2.46 and 2.48 Å (97° apart) and 2 Sr at 3.37 Å. S2 has 1 Sn at 2.37 Å and 4 Sr at 3.15 to 3.29 Å. F has 4 Sr (2 at 2.53, 1 at 2.54 and 1 at 2.55 Å). The shortest Sn–Sn distance is 3.70 Å.", "DFT ends in this structure both from the starting structure and from a learned potential's guess.", "Formation energy: −2.466 eV per atom, from fcc Sr (space group Fm-3m), grey Sn (space group Fd-3m), orthorhombic S₈ (space group Fddd) and F₂ molecules.", "Magnetism: no moments survive from a start with parallel spins.", "Band gap (LAK): 2.76 eV, direct, at Γ.", "With the PAW file Sn_sv_GW, LAK's forces can be rough on this run's grid, so the atoms' positions and the cell may be slightly off, and with them the gap and its edges' k-points."], "on_the_method": {"caveats": ["With the PAW file Sn_sv_GW, LAK's forces can be rough on this run's grid, so the atoms' positions and the cell may be slightly off, and with them the gap and its edges' k-points."]}}, "run_times": {"this_calculation": ["The learned potential PET-MAD, first guess at the structure, which DFT may not use (32 atoms): 13 s on 4 vCPUs (Intel Xeon).", "VASP, LAK single point, 2 runs (32 atoms, 9 k-points, spin-polarised, light settings): 16 to 19 min each on 4 vCPUs (AMD EPYC).", "VASP, LAK single point (32 atoms, 32 k-points): 11 min on 16 vCPUs (AMD EPYC).", "The learned potential PET-OMat, finite-difference Hessian to precondition DFT's relaxation, 2 runs (32 atoms): 12 to 13 s each on 4 vCPUs (AMD EPYC).", "VASP, LAK relaxation, 2 runs (32 atoms, 9 k-points): 41 min (17 steps) and 53 min (24 steps) on 16 vCPUs (AMD EPYC).", "VASP, LAK single point with band energies (32 atoms, 16 k-points, bands at 52 k-points): 28 min on 16 vCPUs (AMD EPYC).", "Together these used 38 vCPU-hours."]}}